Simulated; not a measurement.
{"formula": "C6H18AsO6P3S6", "space_group": "P-1", "property": "electric field gradients and quadrupole couplings", "method": {"name": "r²SCAN+rVV10", "program": "dft", "known_error": "In our tests on 74 crystals, 83 quadrupole couplings of various elements lay typically 10% from the measured ones, and within 25% four times in five, though small ones can be far off."}, "notes": ["The gradients are for atoms at rest. Vzz is the tensor's principal value of largest size. A coupling is the size of eQVzz/h, for the isotope's tabulated quadrupole moment Q (Stone, IAEA, INDC(NDS)-0833, 2021). A site's number counts its element's sites in the structure's order.", "Our tests had no ²H. Where water or a CH₃, NH₃ or NH₄ group turns, a measured coupling is an average, and can be far smaller.", "The remaining notes are on the crystal's structure and ground state.", "In a crystal of molecules, the gap in r²SCAN+rVV10 was typically 35 to 45% narrower than by G₀W₀ in our tests."], "structure": {"cell": {"a": 8.24, "b": 8.847, "c": 14.244, "alpha": 77.72, "beta": 77.6, "gamma": 86.81}, "sites": [["C", "2i", 0.1582, 0.3915, 0.1906], ["C", "2i", 0.1645, 0.9211, 0.6971], ["C", "2i", 0.1746, 0.5048, 0.5575], ["C", "2i", 0.222, 0.0829, 0.4184], ["C", "2i", 0.2152, 0.0122, 0.0308], ["C", "2i", 0.2165, 0.5636, 0.9344], ["H", "2i", 0.0799, 0.3119, 0.1721], ["H", "2i", 0.0705, 0.4471, 0.6112], ["H", "2i", 0.1172, 0.511, 0.1686], ["H", "2i", 0.0935, 0.0231, 0.6708], ["H", "2i", 0.1163, 0.8179, 0.6834], ["H", "2i", 0.1551, 0.3649, 0.2694], ["H", "2i", 0.1482, 0.1716, 0.4511], ["H", "2i", 0.1577, 0.1269, 0.0266], ["H", "2i", 0.1422, 0.6345, 0.9819], ["H", "2i", 0.1908, 0.4631, 0.4891], ["H", "2i", 0.1667, 0.9377, 0.1014], ["H", "2i", 0.1781, 0.5841, 0.8641], ["H", "2i", 0.204, 0.0902, 0.3439], ["H", "2i", 0.2071, 0.441, 0.9689], ["H", "2i", 0.2884, 0.4855, 0.5858], ["H", "2i", 0.2956, 0.9335, 0.6615], ["H", "2i", 0.3532, 0.0946, 0.4176], ["H", "2i", 0.3499, 0.0207, 0.0189], ["As", "2i", 0.4981, 0.7301, 0.2602], ["P", "2i", 0.2277, 0.0183, 0.8459], ["P", "2i", 0.2511, 0.7826, 0.4558], ["P", "2i", 0.4747, 0.4502, 0.1577], ["O", "2i", 0.133, 0.668, 0.5408], ["O", "2i", 0.1453, 0.8979, 0.8028], ["O", "2i", 0.161, 0.9368, 0.4793], ["O", "2i", 0.1717, 0.9392, 0.9581], ["O", "2i", 0.3233, 0.3691, 0.1363], ["O", "2i", 0.3853, 0.613, 0.9197], ["S", "2i", 0.1527, 0.2334, 0.8106], ["S", "2i", 0.2078, 0.7537, 0.3239], ["S", "2i", 0.4513, 0.685, 0.1112], ["S", "2i", 0.4807, -0.0002, 0.8051], ["S", "2i", 0.4869, 0.7685, 0.4587], ["S", "2i", 0.5033, 0.3968, 0.2937]], "relaxed_in": "r²SCAN+rVV10", "starting_structure": "a measured one from the Crystallography Open Database"}, "values": {"sites": {"C1": {"Vzz_1e21_V_per_m2": 5.17, "asymmetry": 0.0}, "C2": {"Vzz_1e21_V_per_m2": 5.52, "asymmetry": 0.02}, "C3": {"Vzz_1e21_V_per_m2": 5.47, "asymmetry": 0.07}, "C4": {"Vzz_1e21_V_per_m2": 5.44, "asymmetry": 0.08}, "C5": {"Vzz_1e21_V_per_m2": 5.47, "asymmetry": 0.02}, "C6": {"Vzz_1e21_V_per_m2": 5.31, "asymmetry": 0.02}, "H1": {"Vzz_1e21_V_per_m2": 2.73, "asymmetry": 0.09, "isotope": "2H", "quadrupole_coupling_size_MHz": 0.189, "highest_NQR_line_MHz": 0.146}, "H2": {"Vzz_1e21_V_per_m2": 2.74, "asymmetry": 0.1, "isotope": "2H", "quadrupole_coupling_size_MHz": 0.19, "highest_NQR_line_MHz": 0.147}, "H3": {"Vzz_1e21_V_per_m2": 2.67, "asymmetry": 0.09, "isotope": "2H", "quadrupole_coupling_size_MHz": 0.185, "highest_NQR_line_MHz": 0.143}, "H4": {"Vzz_1e21_V_per_m2": 2.71, "asymmetry": 0.09, "isotope": "2H", "quadrupole_coupling_size_MHz": 0.187, "highest_NQR_line_MHz": 0.145}, "H5": {"Vzz_1e21_V_per_m2": 2.79, "asymmetry": 0.1, "isotope": "2H", "quadrupole_coupling_size_MHz": 0.193, "highest_NQR_line_MHz": 0.149}, "H6": {"Vzz_1e21_V_per_m2": 2.68, "asymmetry": 0.09, "isotope": "2H", "quadrupole_coupling_size_MHz": 0.185, "highest_NQR_line_MHz": 0.143}, "H7": {"Vzz_1e21_V_per_m2": 2.79, "asymmetry": 0.1, "isotope": "2H", "quadrupole_coupling_size_MHz": 0.192, "highest_NQR_line_MHz": 0.149}, "H8": {"Vzz_1e21_V_per_m2": 2.74, "asymmetry": 0.1, "isotope": "2H", "quadrupole_coupling_size_MHz": 0.189, "highest_NQR_line_MHz": 0.146}, "H9": {"Vzz_1e21_V_per_m2": 2.74, "asymmetry": 0.09, "isotope": "2H", "quadrupole_coupling_size_MHz": 0.19, "highest_NQR_line_MHz": 0.147}, "H10": {"Vzz_1e21_V_per_m2": 2.68, "asymmetry": 0.1, "isotope": "2H", "quadrupole_coupling_size_MHz": 0.185, "highest_NQR_line_MHz": 0.143}, "H11": {"Vzz_1e21_V_per_m2": 2.75, "asymmetry": 0.09, "isotope": "2H", "quadrupole_coupling_size_MHz": 0.19, "highest_NQR_line_MHz": 0.147}, "H12": {"Vzz_1e21_V_per_m2": 2.73, "asymmetry": 0.1, "isotope": "2H", "quadrupole_coupling_size_MHz": 0.189, "highest_NQR_line_MHz": 0.146}, "H13": {"Vzz_1e21_V_per_m2": 2.72, "asymmetry": 0.1, "isotope": "2H", "quadrupole_coupling_size_MHz": 0.188, "highest_NQR_line_MHz": 0.146}, "H14": {"Vzz_1e21_V_per_m2": 2.71, "asymmetry": 0.09, "isotope": "2H", "quadrupole_coupling_size_MHz": 0.187, "highest_NQR_line_MHz": 0.145}, "H15": {"Vzz_1e21_V_per_m2": 2.7, "asymmetry": 0.1, "isotope": "2H", "quadrupole_coupling_size_MHz": 0.187, "highest_NQR_line_MHz": 0.145}, "H16": {"Vzz_1e21_V_per_m2": 2.67, "asymmetry": 0.1, "isotope": "2H", "quadrupole_coupling_size_MHz": 0.184, "highest_NQR_line_MHz": 0.143}, "H17": {"Vzz_1e21_V_per_m2": 2.68, "asymmetry": 0.09, "isotope": "2H", "quadrupole_coupling_size_MHz": 0.186, "highest_NQR_line_MHz": 0.143}, "H18": {"Vzz_1e21_V_per_m2": 2.72, "asymmetry": 0.09, "isotope": "2H", "quadrupole_coupling_size_MHz": 0.188, "highest_NQR_line_MHz": 0.145}, "As": {"Vzz_1e21_V_per_m2": -9.87, "asymmetry": 0.16, "Vzz_axis": "at 49° to its shortest bond (to S)", "isotope": "75As", "quadrupole_coupling_size_MHz": 74.2, "highest_NQR_line_MHz": 37.3}, "P1": {"Vzz_1e21_V_per_m2": -3.0, "asymmetry": 0.15}, "P2": {"Vzz_1e21_V_per_m2": -3.3, "asymmetry": 0.18}, "P3": {"Vzz_1e21_V_per_m2": -3.54, "asymmetry": 0.05}, "O1": {"Vzz_1e21_V_per_m2": 15.1, "asymmetry": 0.78, "isotope": "17O", "quadrupole_coupling_size_MHz": 9.32, "highest_NQR_line_MHz": 2.56}, "O2": {"Vzz_1e21_V_per_m2": 15.1, "asymmetry": 0.77, "isotope": "17O", "quadrupole_coupling_size_MHz": 9.35, "highest_NQR_line_MHz": 2.57}, "O3": {"Vzz_1e21_V_per_m2": 15.1, "asymmetry": 0.74, "isotope": "17O", "quadrupole_coupling_size_MHz": 9.38, "highest_NQR_line_MHz": 2.59}, "O4": {"Vzz_1e21_V_per_m2": 15.2, "asymmetry": 0.77, "isotope": "17O", "quadrupole_coupling_size_MHz": 9.4, "highest_NQR_line_MHz": 2.58}, "O5": {"Vzz_1e21_V_per_m2": 15.6, "asymmetry": 0.74, "isotope": "17O", "quadrupole_coupling_size_MHz": 9.64, "highest_NQR_line_MHz": 2.66}, "O6": {"Vzz_1e21_V_per_m2": 15.4, "asymmetry": 0.72, "isotope": "17O", "quadrupole_coupling_size_MHz": 9.55, "highest_NQR_line_MHz": 2.64}, "S1": {"Vzz_1e21_V_per_m2": 15.5, "asymmetry": 0.36, "isotope": "33S", "quadrupole_coupling_size_MHz": 26.0, "highest_NQR_line_MHz": 13.3}, "S2": {"Vzz_1e21_V_per_m2": -16.2, "asymmetry": 0.58, "isotope": "33S", "quadrupole_coupling_size_MHz": 27.2, "highest_NQR_line_MHz": 14.4}, "S3": {"Vzz_1e21_V_per_m2": -16.6, "asymmetry": 0.58, "isotope": "33S", "quadrupole_coupling_size_MHz": 27.9, "highest_NQR_line_MHz": 14.7}, "S4": {"Vzz_1e21_V_per_m2": -16.9, "asymmetry": 0.56, "isotope": "33S", "quadrupole_coupling_size_MHz": 28.3, "highest_NQR_line_MHz": 14.9}, "S5": {"Vzz_1e21_V_per_m2": 15.5, "asymmetry": 0.28, "isotope": "33S", "quadrupole_coupling_size_MHz": 26.0, "highest_NQR_line_MHz": 13.1}, "S6": {"Vzz_1e21_V_per_m2": 15.5, "asymmetry": 0.26, "isotope": "33S", "quadrupole_coupling_size_MHz": 26.1, "highest_NQR_line_MHz": 13.2}}}, "ground_state": {"method": "r²SCAN+rVV10", "program": "dft", "energy_above_hull_meV_per_atom": 128, "magnetic_order": "none"}, "notes_on_the_results": {"notes": ["By Löwdin's projections, As's p orbital along the axis of Vzz holds 0.93 electrons, and the two across it 0.80 each on average. These counts move charge from anions to cations, so they compare only between sites with like neighbours, and to about 0.03 electron. In our tests an imbalance of under 0.2 electron followed the gradient poorly.", "The remaining notes are on the crystal's structure and ground state.", "Its volume ends 8% smaller than in the measured structure from which it began. The calculation leaves out thermal and zero-point expansion."]}, "run_times": {"this_property": ["r²SCAN+rVV10 single point with electric field gradients (80 atoms, 50 k-points): 65 s on 16 vCPUs (Intel Xeon).", "r²SCAN+rVV10 single point (80 atoms, 50 k-points): 2.0 min on 16 vCPUs (Intel Xeon).", "Together these used 50 vCPU-minutes."]}}